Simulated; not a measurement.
{"material": "amorphous SiO₂/largely crystalline HfO₂ with an oxide layer of Sm, at 3.6×10¹⁴ cations/cm²", "family": "thinner and thicker dipole layers between amorphous silica and largely crystalline hafnia", "design": {"dopant": "Sm", "codopant": null, "share": 50, "cations": 4}, "added_cations_1e14_per_cm2": {"Sm": 3.63}, "method": "Learned potentials made this structure. NEP89 quenched the two films, and PET-MAD relaxed them, and then, with every mass set to 25 u, melted the middle of the stack at 5000 K, held it at 3200 K for 4.5 ps, cooled it to 1400 K in 9 ps and then to 100 K, and relaxed it. r²SCAN in our DFT code at 500 eV (PAW, Γ point, dipole correction) then relaxed it for up to 12 steps, towards 0.12 eV/Å. Atoms tagged 0 stayed where the potentials put them, and those tagged 2 moved as one body. The undoped stacks' and crystalline oxides' values were calculated beforehand in our DFT code, with the same PAW files. A threshold shift is the vacuum step of a blank, which is the same stack with a layer of HfO₂, less this stack's. The learned potential is poor for open 4f shells, so it melted Y in place of Sm, and only the DFT relaxation tells the two apart. There Sm is trivalent, with its 4f electrons held in the core, so their levels are left out of the gap. The blank's layer has as many cations as this one. What HSE06 adds to the blank is taken from a blank with eight. No cell was tested for whether bonds still join the silica to the hafnia.", "check_against_measurements": "At this dose the method failed its check. With La, Al and Y, mean shifts from the blank were 0.165 V off, where predicting no shift gives 0.166, though the three came out in the measured order. From the stack with no layer, which wasn't the check's zero, they were 0.05 V off. The measured values were interpolated or scaled from other doses, and the other elements and quantities are unchecked at this one. No measured shift was compared for Sm.", "limits": "There is no silicon channel, gate metal or fixed charge, and the layer was put at the interface by hand. The potentials have no explicit long-range electrostatics. PET-MAD's energies favour large dipoles more than r²SCAN's do, so it probably exaggerates differences between layers. The slab's free faces can set its gap. The melt's height is fixed by an assumed volume for each oxide, which the added thickness mostly repeats.", "note": "This is one small glass. Its step scatters from glass to glass by 0.6 to 1.2 V, depending on the layer, so only the mean of many is a prediction. A state's shares are as our DFT code divides it among the atoms, and another division would give other shares.", "caution": "Some of these results are doubtful; see the notes after them.", "zero_of_the_shifts": "The blank only adds HfO₂ to HfO₂, which should shift nothing, yet its vacuum step lies 0.21 ± 0.05 V from that of the stack with no layer, for an unknown cause. So the zero of these shifts is unsure by about that much, and those from the blank were mostly more negative than the measured ones.", "threshold_shift_of_all_cells_V": {"mean": -0.344, "standard_error": 0.074, "cells": 128, "mean_from_the_stack_with_no_layer": -0.13}, "r2SCAN": {"vacuum_step_hafnia_less_silica_eV": -1.127, "slab_gap_eV": 4.457, "highest_filled_state_shares": {"O": 0.96, "Si": 0.0, "Hf": 0.04, "Sm": 0.0}, "lowest_empty_state_shares": {"O": 0.48, "Si": 0.03, "Hf": 0.39, "Sm": 0.1}, "threshold_shift_V": 0.141, "largest_force_left_eV_per_angstrom": 0.075, "dopants": {"Sm": {"effective_coordination_number": 4.99, "oxygen_bond_angstrom": 2.338, "share_of_its_oxygens_on_Si": 0.4, "share_of_its_oxygens_on_Hf": 0.75}}, "Si_O_Si_bridges": 43, "oxygens_on_one_Si": 10, "O_O_bonds": 0}, "structure_from_the_learned_potentials": {"cell_angstrom": [10.5, 10.5, 28.0], "elements": "O O Si O O O O O O Si Si O Si Si Si O O O Si O O O Si O O O Si Si O O Si O O O Si O Si O O Si O O O O O Si O Si O Si Si O O Si Si Si O O O O O Si O O O O Si Si O O O O Hf Hf O Hf O O Hf O Hf O O Hf Hf O Hf O Hf O O O O O O Hf O O O O O Hf O Hf O O Hf Hf O O Hf O O O O O O O O O Hf O O O O Hf O O Hf Hf Hf O O Hf O Hf Hf O O O O O Hf O O O O Sm Sm O O Sm O Sm", "tags": "1000010001111101010001000001111010010001110111011001110010010001001010101112121211112221212222111111221111212121222121221211221211112222222211221111111111", "positions_angstrom": [[5.183, 4.654, 10.128], [2.27, 1.735, 8.386], [4.449, 5.534, 6.188], [8.019, 7.15, 5.196], [8.524, 3.012, 6.42], [9.706, 5.716, 10.122], [5.318, 6.712, 5.448], [0.569, 9.319, 8.636], [6.514, 10.289, 7.686], [2.773, 0.754, 9.613], [2.17, 7.935, 11.667], [5.82, 8.525, 9.69], [8.879, 0.98, 13.642], [0.94, 0.028, 12.093], [6.81, 8.898, 8.504], [9.695, 1.277, 15.014], [5.598, 1.404, 5.823], [8.323, 9.06, 9.126], [6.651, 0.181, 6.088], [6.735, 7.722, 7.394], [9.37, 0.597, 7.84], [1.818, 0.088, 13.432], [8.494, 4.187, 7.533], [1.124, 5.967, 8.311], [9.398, 8.479, 6.887], [2.342, 7.92, 7.165], [1.857, 1.486, 6.798], [9.785, 4.052, 10.081], [4.133, 1.156, 10.422], [2.69, 7.759, 13.182], [7.48, 2.974, 11.918], [7.057, 4.287, 8.233], [4.123, 4.968, 12.596], [2.818, 5.676, 6.094], [5.484, 4.293, 8.578], [1.817, 5.764, 17.092], [4.62, 2.615, 6.321], [8.17, 0.663, 5.651], [8.886, 5.684, 7.117], [5.101, 8.415, 11.108], [0.902, 8.938, 11.644], [5.494, 6.932, 11.799], [1.88, 10.378, 6.566], [3.509, 8.429, 10.896], [8.749, 3.256, 10.966], [0.851, 5.72, 9.888], [4.791, 5.529, 7.784], [1.2, 5.79, 15.519], [5.465, 9.818, 11.924], [1.972, 9.331, 7.8], [1.638, 6.504, 6.845], [6.696, 4.389, 12.161], [9.936, 0.585, 12.421], [5.39, 5.226, 11.636], [9.27, 1.555, 6.516], [6.573, 7.714, 5.774], [1.725, 6.596, 10.885], [0.367, 1.914, 6.239], [4.869, 4.063, 5.589], [8.142, 2.426, 13.275], [4.868, 2.918, 7.922], [9.285, 6.987, 6.234], [3.149, 9.836, 8.792], [2.508, 5.312, 14.613], [9.59, 3.572, 8.561], [6.321, 9.27, 5.301], [5.164, 0.959, 11.664], [9.541, 9.507, 8.143], [1.614, 0.752, 10.772], [3.066, 2.214, 6.001], [0.923, 4.105, 10.347], [0.346, 6.641, 5.843], [4.946, 4.393, 18.769], [8.371, 5.115, 18.352], [8.072, 10.047, 17.186], [3.151, 0.656, 21.267], [1.777, 0.041, 16.742], [8.4, 9.747, 20.788], [4.765, 9.93, 18.554], [6.649, 7.342, 22.802], [10.455, 2.738, 16.111], [6.824, 1.896, 15.701], [5.561, 8.202, 14.647], [6.116, 3.83, 15.872], [10.15, 5.903, 21.278], [3.146, 4.529, 22.752], [8.404, 3.238, 22.375], [5.346, 8.178, 17.722], [4.902, 8.49, 22.372], [6.638, 5.53, 19.247], [1.402, 7.019, 20.986], [4.899, 1.774, 20.981], [4.901, 7.021, 20.983], [3.148, 9.779, 22.735], [1.069, 2.714, 17.791], [7.502, 1.476, 17.529], [8.9, 2.916, 17.582], [0.071, 4.603, 15.526], [3.132, 0.652, 19.057], [4.278, 2.982, 15.703], [10.149, 7.341, 22.801], [3.15, 5.902, 21.278], [4.96, 5.569, 17.138], [1.547, 4.456, 18.664], [6.207, 3.146, 17.881], [0.159, 8.444, 18.172], [6.65, 5.906, 21.275], [3.0, 1.792, 16.957], [10.154, 2.089, 22.795], [4.611, 0.405, 16.777], [8.4, 8.493, 22.373], [3.25, 7.668, 15.746], [8.405, 4.498, 20.795], [1.404, 1.773, 20.976], [1.396, 9.745, 20.788], [3.348, 3.27, 18.369], [6.653, 9.785, 22.744], [3.209, 5.706, 19.199], [4.906, 9.746, 20.789], [10.155, 4.531, 22.752], [1.357, 9.936, 18.623], [3.15, 2.086, 22.802], [8.224, 7.186, 17.971], [10.082, 0.289, 19.163], [4.896, 4.495, 20.796], [4.9, 3.238, 22.376], [7.652, 5.07, 16.484], [6.651, 4.532, 22.746], [8.866, 9.016, 18.646], [3.542, 7.066, 17.607], [4.184, 6.689, 14.14], [0.568, 7.209, 15.147], [8.399, 7.022, 20.984], [10.152, 0.654, 21.268], [6.65, 2.092, 22.797], [1.401, 8.489, 22.373], [6.65, 0.656, 21.27], [3.153, 7.339, 22.804], [10.15, 9.783, 22.743], [8.402, 1.773, 20.982], [3.011, 8.628, 18.685], [10.245, 5.376, 19.065], [1.403, 3.238, 22.374], [1.401, 4.494, 20.793], [5.682, 5.447, 14.718], [6.471, 0.525, 19.094], [7.73, 10.387, 13.83], [5.803, 10.481, 14.632], [3.192, 3.247, 13.886], [6.499, 1.831, 11.276], [4.667, 1.467, 13.131], [6.67, 7.082, 16.294], [1.836, 2.381, 15.348], [1.66, 9.047, 14.993]]}, "structure_after_r2SCAN": {"cell_angstrom": [10.5, 10.5, 28.0], "elements": "O O Si O O O O O O Si Si O Si Si Si O O O Si O O O Si O O O Si Si O O Si O O O Si O Si O O Si O O O O O Si O Si O Si Si O O Si Si Si O O O O O Si O O O O Si Si O O O O Hf Hf O Hf O O Hf O Hf O O Hf Hf O Hf O Hf O O O O O O Hf O O O O O Hf O Hf O O Hf Hf O O Hf O O O O O O O O O Hf O O O O Hf O O Hf Hf Hf O O Hf O Hf Hf O O O O O Hf O O O O Sm Sm O O Sm O Sm", "tags": "1000010001111101010001000001111010010001110111011001110010010001001010101112121211112221212222111111221111212121222121221211221211112222222211221111111111", "positions_angstrom": [[5.182, 4.567, 10.128], [2.27, 1.735, 8.386], [4.449, 5.534, 6.188], [8.019, 7.15, 5.196], [8.524, 3.012, 6.42], [9.771, 5.655, 10.176], [5.318, 6.712, 5.448], [0.569, 9.319, 8.636], [6.514, 10.289, 7.686], [2.824, 0.75, 9.599], [2.26, 7.828, 11.689], [5.816, 8.476, 9.654], [8.972, 0.807, 13.615], [1.077, -0.042, 12.105], [6.81, 8.898, 8.504], [9.789, 1.047, 14.996], [5.598, 1.404, 5.823], [8.322, 9.062, 9.126], [6.651, 0.181, 6.088], [6.735, 7.722, 7.394], [9.37, 0.597, 7.84], [1.986, 0.024, 13.424], [8.494, 4.187, 7.533], [1.124, 5.967, 8.311], [9.398, 8.479, 6.887], [2.342, 7.92, 7.165], [1.857, 1.486, 6.798], [9.85, 3.997, 10.084], [4.221, 1.106, 10.371], [2.751, 7.564, 13.197], [7.576, 2.84, 11.89], [7.057, 4.287, 8.233], [4.208, 4.858, 12.591], [2.818, 5.676, 6.094], [5.484, 4.293, 8.578], [1.953, 5.447, 17.121], [4.62, 2.615, 6.321], [8.17, 0.663, 5.651], [8.886, 5.684, 7.117], [5.18, 8.305, 11.101], [1.02, 8.864, 11.678], [5.61, 6.813, 11.719], [1.88, 10.378, 6.566], [3.586, 8.354, 10.934], [8.886, 3.151, 11.002], [0.905, 5.667, 9.884], [4.791, 5.529, 7.784], [1.285, 5.485, 15.574], [5.57, 9.721, 11.881], [1.972, 9.331, 7.8], [1.638, 6.504, 6.845], [6.779, 4.253, 12.103], [10.071, 0.508, 12.41], [5.465, 5.118, 11.627], [9.27, 1.555, 6.516], [6.573, 7.714, 5.774], [1.802, 6.515, 10.876], [0.367, 1.914, 6.239], [4.869, 4.063, 5.589], [8.194, 2.238, 13.249], [4.868, 2.918, 7.922], [9.285, 6.987, 6.234], [3.149, 9.836, 8.792], [2.565, 5.04, 14.623], [9.59, 3.572, 8.561], [6.321, 9.27, 5.301], [5.282, 0.857, 11.579], [9.541, 9.507, 8.143], [1.706, 0.726, 10.788], [3.066, 2.214, 6.001], [0.996, 4.041, 10.273], [0.346, 6.641, 5.843], [5.1, 4.058, 18.799], [8.537, 4.833, 18.354], [8.185, 9.726, 17.119], [3.327, 0.258, 21.294], [1.949, -0.229, 16.795], [8.576, 9.35, 20.816], [4.934, 9.579, 18.575], [6.825, 6.945, 22.829], [10.564, 2.428, 16.192], [6.965, 1.666, 15.673], [5.581, 7.964, 14.57], [6.172, 3.585, 15.882], [10.326, 5.506, 21.306], [3.322, 4.132, 22.779], [8.58, 2.841, 22.402], [5.479, 7.836, 17.705], [5.078, 8.093, 22.4], [6.805, 5.16, 19.257], [1.578, 6.622, 21.013], [5.075, 1.376, 21.009], [5.077, 6.624, 21.011], [3.324, 9.382, 22.762], [1.189, 2.391, 17.863], [7.578, 1.176, 17.501], [8.994, 2.578, 17.626], [0.163, 4.286, 15.627], [3.308, 0.294, 19.094], [4.386, 2.626, 15.646], [10.325, 6.944, 22.828], [3.327, 5.505, 21.306], [5.083, 5.199, 17.142], [1.7, 4.124, 18.7], [6.262, 2.763, 17.871], [0.301, 8.203, 17.978], [6.826, 5.508, 21.303], [3.161, 1.496, 17.0], [10.33, 1.691, 22.822], [4.792, 0.111, 16.834], [8.577, 8.096, 22.401], [3.309, 7.378, 15.783], [8.582, 4.1, 20.823], [1.581, 1.376, 21.004], [1.572, 9.347, 20.815], [3.49, 2.947, 18.397], [6.829, 9.388, 22.772], [3.379, 5.37, 19.22], [5.082, 9.348, 20.816], [10.331, 4.134, 22.78], [1.54, 9.579, 18.649], [3.326, 1.688, 22.829], [8.409, 6.876, 18.014], [10.256, -0.081, 19.193], [5.072, 4.098, 20.823], [5.076, 2.841, 22.404], [7.765, 4.736, 16.507], [6.827, 4.134, 22.774], [9.025, 8.75, 18.592], [3.688, 6.722, 17.61], [4.222, 6.443, 14.157], [0.603, 6.87, 15.174], [8.575, 6.625, 21.012], [10.328, 0.256, 21.296], [6.826, 1.694, 22.825], [1.577, 8.091, 22.4], [6.826, 0.259, 21.297], [3.329, 6.942, 22.832], [10.326, 9.386, 22.771], [8.578, 1.376, 21.009], [3.165, 8.269, 18.706], [10.41, 5.035, 19.099], [1.579, 2.84, 22.402], [1.577, 4.096, 20.821], [5.764, 5.213, 14.724], [6.662, 0.125, 19.108], [7.879, 10.156, 13.759], [5.871, 10.284, 14.563], [3.177, 2.917, 13.814], [6.624, 1.709, 11.181], [4.807, 1.356, 13.043], [6.88, 6.854, 16.202], [1.927, 2.083, 15.437], [1.639, 8.809, 15.024]]}, "notes_on_the_results": {"known_limit": "Where our DFT code holds a lanthanide's 4f shell in the core, it uses pslibrary's PAW files with an added f projector. That projector was set by agreement with VASP, so a repeat in VASP isn't wholly independent. "}, "run_times": ["melt and quench of 2 cells with the learned potential PET-MAD, 64 runs (154 atoms): 2,962 to 6,970 s each on 4 vCPUs (AMD EPYC).", "r²SCAN relaxation in our DFT code, 128 runs (154 atoms): 125 to 928 s each on 16 vCPUs (AMD EPYC, Intel Xeon).", "HSE06 single point in our DFT code, 4 runs (154 atoms): 391 to 704 s each on 16 vCPUs (AMD EPYC, Intel Xeon)."]}